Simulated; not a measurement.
{"formula": "MnTi3Sn2(PO4)6", "space_group": "R3", "property": "electric field gradients and quadrupole couplings", "method": {"name": "r²SCAN+U (U = 1.7 eV on Mn and 1.4 eV on Ti)", "program": "dft", "known_error": "In our tests on 74 crystals, none a known magnet or with a U, 83 quadrupole couplings lay typically 10% from the measured ones, but small ones can be far off, and in four salts with nearly degenerate d orbitals Fe's Mössbauer splittings were mostly 1.6 to 3 times too large."}, "notes": ["The gradients are for atoms at rest. Vzz is the tensor's principal value of largest size. A coupling is the size of eQVzz/h, for the isotope's tabulated quadrupole moment Q (Stone, IAEA, INDC(NDS)-0833, 2021). A site's number counts its element's sites in the structure's order.", "Spin–orbit coupling is left out, which can move the gradients at and beside Sn. In our tests it moved some heavy elements' by next to nothing, and Bi's in Bi₂Se₃ by over half.", "The gradients are those of the magnetic state, whose order, uneven filling of the orbitals or slight distortion can give a site a gradient or an asymmetry that the structure's symmetry forbids. Where it makes a site's atoms differ, the largest is given. An NQR line leaves out the hyperfine field of that order, which would split it.", "The remaining notes are on the crystal's structure and ground state.", "In our tests on oxides, the gap in r²SCAN with a U missed measured ones by 0.5 eV on average, and was about as often too wide as too narrow.", "r²SCAN+U can choose the wrong magnetic order, or give one to a crystal that really has none."], "caution": "Some of these results are doubtful; see the notes after them.", "values": {"sites": {"Mn": {"Vzz_1e21_V_per_m2": 1.49, "asymmetry": 0.0, "Vzz_axis": "along c", "isotope": "55Mn", "quadrupole_coupling_size_MHz": 11.9, "highest_NQR_line_MHz": 3.57}, "Ti1": {"Vzz_1e21_V_per_m2": -0.69, "asymmetry": 0.0, "isotope": "49Ti", "quadrupole_coupling_size_MHz": 4.13, "highest_NQR_line_MHz": 0.884}, "Ti2": {"Vzz_1e21_V_per_m2": 0.075, "asymmetry": 0.0, "isotope": "49Ti", "quadrupole_coupling_size_MHz": 0.446, "highest_NQR_line_MHz": 0.096}, "Ti3": {"Vzz_1e21_V_per_m2": -0.149, "asymmetry": 0.0, "isotope": "49Ti", "quadrupole_coupling_size_MHz": 0.893, "highest_NQR_line_MHz": 0.191}, "Sn1": {"Vzz_1e21_V_per_m2": -22.7, "asymmetry": 0.0}, "Sn2": {"Vzz_1e21_V_per_m2": -23.1, "asymmetry": 0.0}, "P1": {"Vzz_1e21_V_per_m2": -3.09, "asymmetry": 0.9}, "P2": {"Vzz_1e21_V_per_m2": 1.63, "asymmetry": 0.29}, "O1": {"Vzz_1e21_V_per_m2": 9.57, "asymmetry": 0.15, "isotope": "17O", "quadrupole_coupling_size_MHz": 5.92, "highest_NQR_line_MHz": 1.77}, "O2": {"Vzz_1e21_V_per_m2": 8.78, "asymmetry": 0.82, "isotope": "17O", "quadrupole_coupling_size_MHz": 5.43, "highest_NQR_line_MHz": 1.48}, "O3": {"Vzz_1e21_V_per_m2": 9.63, "asymmetry": 0.16, "isotope": "17O", "quadrupole_coupling_size_MHz": 5.96, "highest_NQR_line_MHz": 1.78}, "O4": {"Vzz_1e21_V_per_m2": 8.2, "asymmetry": 0.3, "isotope": "17O", "quadrupole_coupling_size_MHz": 5.08, "highest_NQR_line_MHz": 1.5}, "O5": {"Vzz_1e21_V_per_m2": 9.23, "asymmetry": 0.19, "isotope": "17O", "quadrupole_coupling_size_MHz": 5.71, "highest_NQR_line_MHz": 1.7}, "O6": {"Vzz_1e21_V_per_m2": 9.67, "asymmetry": 0.22, "isotope": "17O", "quadrupole_coupling_size_MHz": 5.99, "highest_NQR_line_MHz": 1.78}, "O7": {"Vzz_1e21_V_per_m2": 9.47, "asymmetry": 0.06, "isotope": "17O", "quadrupole_coupling_size_MHz": 5.86, "highest_NQR_line_MHz": 1.76}, "O8": {"Vzz_1e21_V_per_m2": 9.4, "asymmetry": 0.55, "isotope": "17O", "quadrupole_coupling_size_MHz": 5.82, "highest_NQR_line_MHz": 1.66}}}, "structure": {"cell": {"a": 8.36, "c": 23.463}, "sites": [["Mn", "3a", 0, 0, 0.0083], ["Ti", "3a", 0, 0, 0.1926], ["Ti", "3a", 0, 0, 0.4962], ["Ti", "3a", 0, 0, 0.7016], ["Sn", "3a", 0, 0, 0.3315], ["Sn", "3a", 0, 0, 0.8734], ["P", "9b", 0.0041, 0.2966, 0.0981], ["P", "9b", 0.0544, 0.6747, 0.2652], ["O", "9b", -0.0208, 0.8021, 0.5439], ["O", "9b", -0.0097, 0.8204, 0.2594], ["O", "9b", 0.0624, 0.2111, 0.7479], ["O", "9b", 0.0936, 0.2479, 0.0509], ["O", "9b", 0.1283, 0.4972, 0.1167], ["O", "9b", 0.1747, 0.7232, 0.3182], ["O", "9b", 0.1613, 0.462, 0.8191], ["O", "9b", 0.1853, 0.7327, 0.6037]], "relaxed_in": "r²SCAN+U (U = 1.7 eV on Mn and 1.4 eV on Ti)", "starting_structure": "a calculated one from the Materials Project"}, "ground_state": {"method": "r²SCAN+U", "program": "dft", "energy_above_hull_meV_per_atom": 5, "magnetic_order": "ferromagnetic", "kind_of_order_is_decided_in_this_method": false}, "notes_on_the_results": {"notes": ["By Löwdin's projections, Mn's d orbitals hold 5.20 electrons, and dxy + dx²−y² − (dxz + dyz)/2 − dz² is 0.00, with z along the axis of Vzz. These counts move charge from anions to cations, so they compare only between sites with like neighbours, and to about 0.03 electron. A positive imbalance makes Vzz more positive, but uneven p orbitals, which aren't counted, often outweigh it.", "Where the asymmetry is near 1, Vzz's sign and axis say little.", "The remaining notes are on the crystal's structure and ground state.", "The magnetic order is undecided, since the lowest states are too close to rank with confidence. The spins lie 8.4 Å or more apart and hardly couple, so they would be paramagnetic at all but the lowest temperatures."]}, "run_times": {"this_property": ["r²SCAN+U single point with electric field gradients (36 atoms, 128 k-points, spin-polarised): 76 s on 16 vCPUs (AMD EPYC).", "r²SCAN+U single point (36 atoms, 128 k-points, spin-polarised): 97 s on 16 vCPUs (AMD EPYC).", "Together these used 46 vCPU-minutes."]}}